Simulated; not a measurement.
{"step": "MoCl5* + SiCl3* → MoCl4* + SiCl4*", "face": "tetragonal MoSi₂(112)", "about": "Part of a network of reactions for the thermal atomic layer deposition of MoSi2 on itself. The slab was cut from the crystal at rev-vdW-DF2's lattice (a = 3.215, c = 7.867 Å), and is 8.3 Å thick, with its lowest 57% of atoms held and Si outermost. In rev-vdW-DF2 it had the lowest surface energy of 19 endings of 9 low-index faces that aren't polar, each in its smallest cell, at chemical potentials midway between those of the film's equilibria with its two neighbouring solids. In rev-vdW-DF2's tests of this slab with Cl, CO and an adatom, a finer k-mesh than the energies' moved an energy of adsorption by up to 0.02 eV (1.8%), a wider cell (where the site was the same) by 0.03 eV (2.3%), and more held layers by 0.09 eV (7.4%), where the percentages are of those energies' mean size. Its outer atoms shift off their symmetric places, in patterns that lie within 0.02 eV a cell of one another. The film is taken to be this form of the crystal, though it may grow in another, or be amorphous.", "method": "Plane-wave PAW DFT in our DFT code. rev-vdW-DF2 made the structures and vibrations, from starts that learned potentials proposed, and r²SCAN+rVV10, optB88-vdW and RPBE are single points on those structures. optB88-vdW is close kin to rev-vdW-DF2, so their agreement shows little, and RPBE has no dispersion, so it binds large fragments too weakly. A star marks what is adsorbed. Each fragment is alone in its cell on a clean face, where a film that grows is crowded and rough. Energies are electronic, with no zero-point energy unless they say so. The slab is Mo32Si80, with its lowest 64 atoms held, in a cell of 1.65 nm² by 25 Å, with a dipole correction. Its k-mesh is 2×2 shifted for structures and 2×2 shifted for energies, which are extrapolated from a Gaussian smearing of 0.2 eV. Each energy had a search for lower electronic states. rev-vdW-DF2's also tested for a magnet, and the other methods have spin only where it found one. Wavenumbers are with the slab held still, so by the reduced mass the stretch of a bond to one of its atoms is too low, by up to about half where that atom is much the lighter. Reactants and products are each at their lowest found, and apart, from runs that aren't among those timed here. For a metal complex that any cycle doses, a whole silane, H2, O2, O3 and N2O, that is only among the forms in which it lands from the gas. Atoms count as bonded within 1.22 times the sum of their covalent radii plus 0.1 Å, and hollows of different stacking aren't told apart.", "search": "The learned potential PET-MAD began 36 scans and 80 guesses with the bonds half made, and refined the lowest, which it also tried at 24 other places. Another learned potential climbed from 32 copies of the lowest tops. DFT tried 2 of the lowest paths, and a lower one may exist. Moves between sites and conformers are taken to be faster than the step. One calculator jumped between all these structures, which is the likely cause of any warning on its trajectory's energy.", "known_errors": ["Against 15 barriers of small molecules on Ru, Rh, Ir and NiAl, derived from measurements (three are those of functionals that match molecular beams, one of them RPBE), the mean absolute error was 0.41 eV (46% of the mean size) in rev-vdW-DF2, 0.50 (55%) in r²SCAN+rVV10, 0.35 (39%) in optB88-vdW and 0.16 (18%) in RPBE. On average rev-vdW-DF2 put the 7 from the gas 0.56 eV (77%) too low, the 5 splittings on the surface 0.29 eV (31%) too low and the 3 recombinations 0.28 eV (22%) too high. In rev-vdW-DF2, 29 differences between them of over 0.2 eV (0.87 on average) were 58% off, and 86% had the right sign. So rev-vdW-DF2 missed our pass mark (0.2 eV and 25%, with differences under 50% off and 85% right in sign). RPBE met it. Trends between faces are barely tested. No measured case had a halogen, a precursor or a large ligand, or was on Mo or a silicide.", "In all 26 whole reactions that were checked against tabulated enthalpies (of metal halides, carbonyls and RuO₄), all four methods put the way from the gaseous precursor to the film too far uphill, by a mean 1.6 to 1.9 eV a molecule (47% to 57% of the mean size). Their spread doesn't show this error, and how it's shared among the steps is unknown.", "A random 162 steps were searched again on PET-MAD alone, about three times as hard and from another seed. In rev-vdW-DF2 its top was over 0.1 eV lower (about 14% of a typical barrier) in 24, and that much higher in 11. Only 10 of the lower ones were converged saddles that lead to the products, and those were at most 0.5 eV lower.", "As a test of the program alone, VASP made r²SCAN+rVV10 single points on the same structures for 1099 steps of smaller fragments without spin. Its barriers differed from our DFT code's by a mean 0.004 eV (0.6% of their mean size), and by at most 0.03."], "outcome": "The top is a saddle that was converged on DFT's forces, with a negative curvature along its mode. DFT relaxations from its two sides gave the structures before and after it. Those could stop at 0.05 eV/Å, so either may be a shelf and no true minimum.", "top_above_the_reactants_eV": {"rev-vdW-DF2": 1.39, "r²SCAN+rVV10": 1.64, "optB88-vdW": 1.41, "RPBE": 1.76, "range": "0.37 eV, 24% of their mean size (0.25 eV without RPBE)"}, "reaction_energy_eV": {"rev-vdW-DF2": 0.95, "r²SCAN+rVV10": 0.91, "optB88-vdW": 0.88, "RPBE": 0.65, "range": "0.30 eV, 35% of their mean size (0.07 eV without RPBE)", "signs": "agree"}, "rates": {"about": "By transition-state theory, at kT/h over the highest in free energy of the top and the two sides, with no tunnelling, diffusion or count of equivalent paths. Where two fragments meet, a constant is per site, and is to be multiplied by both coverages. The adsorbate's atoms vibrate harmonically on a rigid slab, with imaginary modes and those under 50 cm⁻¹ raised to that, which understates the entropy of what is loosely bound.", "°C": [200, 300, 400], "forward": {"rev-vdW-DF2_zero_point_change_to_the_top_eV": -0.02, "rev-vdW-DF2_prefactor_over_the_top_at_300_°C_per_s": "2.7e+12", "log10_rate_constant_per_s": {"rev-vdW-DF2": [-2.2, 0.4, 2.2], "r²SCAN+rVV10": [-4.9, -1.8, 0.3], "optB88-vdW": [-2.4, 0.2, 2.1], "RPBE": [-6.1, -2.8, -0.5], "range": [3.9, 3.2, 2.7], "range_without_RPBE": [2.7, 2.2, 1.9]}}, "backward": {"rev-vdW-DF2_zero_point_change_to_the_top_eV": -0.02, "rev-vdW-DF2_prefactor_over_the_top_at_300_°C_per_s": "2.0e+11", "log10_rate_constant_per_s": {"rev-vdW-DF2": [6.8, 7.6, 8.1], "r²SCAN+rVV10": [3.7, 5.1, 6.0], "optB88-vdW": [5.8, 6.8, 7.5], "RPBE": [-0.3, 1.8, 3.2], "range": [7.1, 5.8, 4.9], "range_without_RPBE": [3.1, 2.5, 2.1]}}}, "in_rev-vdW-DF2": {"apart": {"MoCl5*": "Mo to 2 Mo and 2 Si; Cl to 1 Si (×4)", "SiCl3*": "Si to 1 Si", "MoCl4*": "Mo to 1 Mo and 2 Si; Cl to 1 Si (×3)", "SiCl4*": "no bond to the slab"}, "along_the_path": {"before": {"eV_against_the_top_on_the_structures_mesh": -0.09, "parting_Mo1–Cl2_Å": 2.58, "forming_Cl2–Si8_Å": 2.89, "bonded": "Mo to 1 Mo and 2 Si; Cl to 1 Si (×5); Si to 1 Si"}, "top": {"eV_against_the_top_on_the_structures_mesh": 0.0, "parting_Mo1–Cl2_Å": 2.58, "forming_Cl2–Si8_Å": 2.52, "bonded": "Mo to 1 Mo and 2 Si; Cl to 1 Si (×5); Si to 1 Si"}, "after": {"eV_against_the_top_on_the_structures_mesh": -3.36, "parting_Mo1–Cl2_Å": 5.68, "forming_Cl2–Si8_Å": 2.06, "bonded": "Mo to 2 Mo and 5 Si; Cl to 1 Si (×5); Si to 1 Si"}}, "at_the_top": {"bonds_to_the_slab_Å": {"Mo1–Si(s)": [2.49, 3.09], "Mo1–Mo(s)": [3.36], "Cl2–Si(s)": [2.62], "Cl3–Si(s)": [2.19], "Cl5–Si(s)": [2.15], "Cl6–Si(s)": [2.22], "Si8–Si(s)": [2.43], "Cl9–Si(s)": [2.22]}, "own_bonds_Å": {"Mo1–Cl2": 2.58, "Mo1–Cl3": 2.6, "Mo1–Cl4": 2.4, "Mo1–Cl5": 2.61, "Mo1–Cl6": 2.71, "Cl2–Si8": 2.52, "Cl7–Si8": 2.07, "Si8–Cl9": 2.61, "Si8–Cl10": 2.06}, "bader_charge_e": -2.38, "bader_charges_e": {"Mo1": 1.08, "Cl2": -0.55, "Cl3": -0.66, "Cl4": -0.47, "Cl5": -0.67, "Cl6": -0.64, "Cl7": -0.71, "Si8": 1.62, "Cl9": -0.68, "Cl10": -0.7}, "work_function_eV": {"clean": 4.59, "with_it": 5.25}, "d_band_centre_of_the_bonded_atoms_when_clean_eV": -0.28, "largest_move_of_a_slab_atom_Å": 0.39, "wavenumbers_cm-1": "100i 25 51 60 68 73 90 93 99 105 109 121 130 139 145 154 164 170 188 202 208 218 227 264 270 283 304 308 502 546", "structure_Å": "Mo1 0.00 0.00 1.41; Cl2 -0.44 -2.43 2.18; Cl3 2.50 -0.14 2.09; Cl4 -0.03 0.05 3.80; Cl5 -0.10 2.52 2.10; Cl6 -2.62 -0.07 2.09; Cl7 2.63 -3.51 3.05; Si8 0.95 -4.52 2.38; Cl9 2.41 -6.68 2.23; Cl10 -0.13 -5.27 3.96; Si(s) 0.63 0.40 -1.59; Mo(s) -1.77 1.19 -1.19; Si(s) -1.03 -1.22 -0.51; Si(s) 0.03 -4.06 0.18; Si(s) 3.12 -0.62 0.05; Si(s) -0.36 2.91 0.00; Si(s) -3.50 -0.34 0.06; Si(s) 2.87 -6.85 0.06"}}, "notes": ["SiCl4* is taken as it lands from the gas, with no full bond from its Si to the slab. A form with one may be much lower, and may be the one in which it lands on another face.", "Whatever has over nine atoms other than H is in a wider cell than the rest. Each energy is taken against its own cell's clean slab.", "Past the top further bonds part, to give MoCl3* + SiCl3* + 2 Cl*, so the path doesn't end at the equation's products, and any backward rate follows only from detailed balance."], "run_times": ["a search for a fragment's poses with the learned potential PET-MAD (118 atoms): 1,824 s on 16 vCPUs (AMD EPYC).", "a search for a step's saddles with the learned potential PET-MAD (122 atoms): 6,463 s on 16 vCPUs (AMD EPYC).", "rev-vdW-DF2 search for a saddle and its ends in our DFT code, with the learned potential PET-MAD choosing the steps, 2 runs (122 atoms): 1,813 to 9,612 s each on 16 vCPUs (AMD EPYC).", "rev-vdW-DF2 relaxation of a slab in our DFT code (112 atoms): 64 s on 16 vCPUs (AMD EPYC).", "rev-vdW-DF2 single point on a slab in our DFT code, with a search for lower electronic states, 3 runs (112 to 122 atoms): 43 to 205 s each on 16 vCPUs (AMD EPYC).", "r²SCAN+rVV10 single point on a slab in our DFT code, with a search for lower electronic states, 2 runs (112 to 122 atoms): 109 to 129 s each on 16 vCPUs (AMD EPYC).", "optB88-vdW single point on a slab in our DFT code, with a search for lower electronic states, 2 runs (112 to 122 atoms): 40 to 41 s each on 16 vCPUs (AMD EPYC).", "RPBE single point on a slab in our DFT code, with a search for lower electronic states, 2 runs (112 to 122 atoms): 23 to 31 s each on 16 vCPUs (AMD EPYC).", "searches for saddles and their ends with a learned potential, and not DFT (122 atoms): 17 s on one shared H100.", "rev-vdW-DF2 force constants of an adsorbate by finite differences in our DFT code, 2 runs (122 atoms): 1,006 to 1,028 s each on 16 vCPUs (AMD EPYC)."]}